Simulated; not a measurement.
{"formula": "Ba3Hf2Se7", "space_group": "I4/mmm", "property": "spin–orbit splittings at the band edges", "method": {"name": "r²SCAN with spin–orbit coupling", "program": "dft", "known_error": "In our tests on 11 semiconductors with no atom heavier than tellurium, r²SCAN's split-off energies were typically 5% under the measured ones (in Carrier and Wei, arXiv:cond-mat/0403409), while its gaps are usually too narrow, and its spin splittings have had only one test against measurement (Sakano et al., arXiv:1205.3005)."}, "notes": ["The bands, and so the gap, were made self-consistent with spin–orbit coupling, with no atom moved.", "The crystal has an inversion, which with time reversal keeps every level twofold, so no band's spins are split.", "Coordinates of k are in the reciprocal axes of the conventional cell."], "caution": "The crystal's structure or ground state is in some doubt; see the notes after the results.", "structure": {"cell": {"a": 5.172, "c": 26.568}, "sites": [["Ba", "2a", 0, 0, 0], ["Ba", "4e", 0, 0, 0.1804], ["Hf", "4e", 0, 0, 0.3991], ["Se", "2b", 0, 0, 0.5], ["Se", "4e", 0, 0, 0.3008], ["Se", "8g", 0, 0.5, 0.0958]], "relaxed_in": "r²SCAN+rVV10", "starting_structure": "a calculated one from the Alexandria database"}, "values": {"r²SCAN_gap_without_the_coupling_eV": 0.65, "r²SCAN_gap_with_the_coupling_eV": 0.61, "valence_top_at": "zone-boundary point k = (0.5, 0.5, 0)", "conduction_bottom_at": "Γ", "valence_spin_splitting_meV": 0, "valence_spin_splitting_coefficient_α_eV_Å": 0, "conduction_spin_splitting_meV": 0, "conduction_spin_splitting_coefficient_α_eV_Å": 0}, "ground_state": {"method": "r²SCAN+rVV10", "program": "dft", "energy_above_hull_meV_per_atom": 50, "magnetic_order": "none"}, "notes_on_the_results": {"notes": ["Without the coupling, neither edge is a threefold level that lies clear of the other bands, so no split-off energy is given.", "The remaining notes are on the crystal's structure and ground state.", "At its size, the gap in r²SCAN+rVV10 is typically 20 to 40% too narrow, by our tests, and can be under half the real one."]}, "run_times": {"this_property": ["r²SCAN single point, 2 runs (12 atoms): 10 s (25 k-points) and 15 s (100 k-points) on 4 vCPUs (AMD EPYC).", "r²SCAN single point with band energies (12 atoms, 72 k-points, bands at 57 k-points): 12 s on 16 vCPUs (AMD EPYC).", "r²SCAN single point with band energies (12 atoms, 72 k-points, bands at 20 k-points): 22 s on 4 vCPUs (AMD EPYC).", "r²SCAN+SOC single point with band energies (12 atoms, 49 k-points, with a search for the band edges over many further k-points): 29 s on 16 vCPUs (AMD EPYC).", "Together these used 14 vCPU-minutes."]}}